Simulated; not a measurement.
{"formula": "YScPd2Sb2", "space_group": "Pm", "property": "Mössbauer parameters", "of": {"nucleus": "121Sb"}, "method": {"name": "r²SCAN", "program": "dft", "known_error": "In our tests its isomer shifts missed 16 measured ones by 0.5 mm/s on average, and its quadrupole couplings missed 83 measured ones of various elements, three of them Sb's, by 10% in the median."}, "notes": ["The parameters are for atoms at rest. Velocities are for the γ ray of 37.13 keV. The coupling is eQVzz, for the ground level's tabulated quadrupole moment Q of −543 mb (Stone, IAEA, INDC(NDS)-0833, 2021). A site's number counts its element's sites in the structure's order.", "The isomer shift is against InSb, from the density at the nucleus by a straight line that is fitted to the measured shifts of 16 sites. In our tests that line put InSb itself at +0.47 mm/s, and not at zero. How well it ranks similar crystals hasn't been tested.", "Spin–orbit coupling is left out, which can move the gradients at and beside Sb. In our tests it moved some heavy elements' by next to nothing, and Bi's in Bi₂Se₃ by over half.", "Where the asymmetry is near 1, the signs and Vzz's axis say little."], "caution": "The crystal's structure or ground state is in some doubt; see the notes after the results.", "values": {"sites": {"Sb1": {"isomer_shift_mm_per_s": 1.93, "quadrupole_coupling_mm_per_s": 2.79, "Vzz_1e21_V_per_m2": -6.37, "asymmetry": 0.32, "Vzz_axis": "at 56° to its shortest bond (to Pd)"}, "Sb2": {"isomer_shift_mm_per_s": 1.95, "quadrupole_coupling_mm_per_s": 1.46, "Vzz_1e21_V_per_m2": -3.33, "asymmetry": 0.19, "Vzz_axis": "at 34° to its shortest bond (to Pd)"}, "Sb3": {"isomer_shift_mm_per_s": 2.07, "quadrupole_coupling_mm_per_s": 1.43, "Vzz_1e21_V_per_m2": -3.27, "asymmetry": 0.61, "Vzz_axis": "at 54° to its shortest bond (to Pd)"}, "Sb4": {"isomer_shift_mm_per_s": 1.88, "quadrupole_coupling_mm_per_s": -0.96, "Vzz_1e21_V_per_m2": 2.2, "asymmetry": 0.43, "Vzz_axis": "at 89° to its shortest bond (to Pd)"}, "Sb5": {"isomer_shift_mm_per_s": 1.8, "quadrupole_coupling_mm_per_s": -1.51, "Vzz_1e21_V_per_m2": 3.45, "asymmetry": 0.08, "Vzz_axis": "at 54° to its shortest bond (to Pd)"}, "Sb6": {"isomer_shift_mm_per_s": 1.94, "quadrupole_coupling_mm_per_s": -1.21, "Vzz_1e21_V_per_m2": 2.76, "asymmetry": 0.83, "Vzz_axis": "along c"}, "Sb7": {"isomer_shift_mm_per_s": 1.72, "quadrupole_coupling_mm_per_s": -2.97, "Vzz_1e21_V_per_m2": 6.78, "asymmetry": 0.03, "Vzz_axis": "at 53° to its shortest bond (to Pd)"}, "Sb8": {"isomer_shift_mm_per_s": 1.79, "quadrupole_coupling_mm_per_s": -1.08, "Vzz_1e21_V_per_m2": 2.46, "asymmetry": 0.52, "Vzz_axis": "towards a neighbouring Pd"}}, "mean_isomer_shift_mm_per_s": 1.89}, "structure": {"cell": {"a": 9.141, "b": 4.568, "c": 13.704, "beta": 109.43}, "sites": [["Y", "1a", 0, 0, 0], ["Y", "1a", 0.2501, 0, 0.4977], ["Y", "1a", 0.5021, 0, 0.9999], ["Y", "1b", 0.1239, 0.5, 0.7468], ["Sc", "1a", 0.7475, 0, 0.4961], ["Sc", "1b", 0.3764, 0.5, 0.2498], ["Sc", "1b", 0.6258, 0.5, 0.7464], ["Sc", "1b", 0.8751, 0.5, 0.2504], ["Pd", "1a", 0.1868, 0, 0.8734], ["Pd", "1a", 0.4413, 0, 0.3701], ["Pd", "1a", 0.6862, 0, 0.8671], ["Pd", "1a", 0.9303, 0, 0.3711], ["Pd", "1b", 0.0656, 0.5, 0.1323], ["Pd", "1b", 0.3227, 0.5, 0.6255], ["Pd", "1b", 0.568, 0.5, 0.1317], ["Pd", "1b", 0.8042, 0.5, 0.6183], ["Sb", "1a", 0.1257, 0, 0.251], ["Sb", "1a", 0.3794, 0, 0.7483], ["Sb", "1a", 0.6265, 0, 0.2506], ["Sb", "1a", 0.8687, 0, 0.7432], ["Sb", "1b", 0.2524, 0.5, 0.0034], ["Sb", "1b", 0.5023, 0.5, 0.4949], ["Sb", "1b", 0.7508, 0.5, 0.9987], ["Sb", "1b", 0.9941, 0.5, 0.4957]], "relaxed_in": "r²SCAN", "starting_structure": "a calculated one from the Open Quantum Materials Database"}, "ground_state": {"method": "r²SCAN", "program": "dft", "energy_above_hull_meV_per_atom": 11, "magnetic_order": "none"}, "notes_on_the_results": {"notes": ["By Löwdin's projections, Sb1's valence shell holds 1.56 s and 3.90 p electrons, of which the p orbital along the axis of Vzz holds 1.31 electrons, and the two across it 1.29 each on average; Sb5's valence shell holds 1.53 s and 3.87 p electrons, of which the p orbital along the axis of Vzz holds 1.28 electrons, and the two across it 1.29 each on average; Sb7's valence shell holds 1.55 s and 3.88 p electrons, of which the p orbital along the axis of Vzz holds 1.28 electrons, and the two across it 1.30 each on average. These counts move charge from anions to cations, so they compare only between sites with like neighbours, and to about 0.03 electron. In our tests an imbalance of under 0.2 electron followed the gradient poorly. In a few test crystals an s electron was worth about −19 mm/s of shift, and a p electron +1.", "The remaining notes are on the crystal's structure and ground state.", "The ground state's band edges weren't searched for again with spin–orbit coupling, so its gap with that may be too wide.", "Without spin–orbit coupling, a narrow gap in r²SCAN of a compound of Sb, Te, Hg or Tl can be too wide as well as too narrow."]}, "run_times": {"this_property": ["r²SCAN single point with electric field gradients (24 atoms, 80 k-points): 19 s on 16 vCPUs (AMD EPYC).", "r²SCAN single point (24 atoms, 80 k-points): 25 s on 16 vCPUs (AMD EPYC).", "Together these used 12 vCPU-minutes."]}}